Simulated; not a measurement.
{"formula": "Ti4CuC3", "space_group": "P6_3/mmc", "property": "relaxed structure and formation energy", "method": {"name": "r²SCAN", "program": "dft", "known_error": "On alloys and other crystals with few anions or none in our tests, it missed measured formation enthalpies by 0.05 eV per atom and volumes by 1.5% on average. Its competing phases and elements may have used any of our builds. Put on one zero, their energies agreed within 0.13 meV per atom in nine of ten, but about one magnetic run in fifty ended in another state."}, "notes": ["A learned potential took the relaxation's first steps, and DFT finished it. No distortion of lower symmetry was looked for, except any that an order of spins or orbitals brings, so the crystal may be unstable against one.", "The hull is built from a list of measured and predicted phases of these elements, in the same method. Most of those were relaxed by a learned potential and then loosely by DFT, which in a few left the potential's cell as it was.", "In our tests the cohesive energies of 22 transition metals missed by 0.4 eV per atom on average, and a compound carries its elements' errors in proportion.", "The states at the Fermi level are averaged over about 0.1 eV.", "A label such as Ti1 counts that element's sites, in the structure's order.", "The formation energy is relative to ω-Ti (lower in r²SCAN than its usual form), fcc Cu and graphite.", "Our list of phases has no other structure of this formula, so none was compared."], "caution": "Some of these results are doubtful; see the notes after them.", "structure": {"cell": {"a": 3.069, "c": 22.631}, "sites": [["Ti", "4e", 0, 0, 0.1605], ["Ti", "4f", "1/3", "2/3", 0.0532], ["Cu", "2c", "1/3", "2/3", 0.25], ["C", "2a", 0, 0, 0], ["C", "4f", "1/3", "2/3", 0.6126]], "relaxed_in": "r²SCAN", "before_relaxation": {"source": "a calculated one from the Open Quantum Materials Database", "space_group": "P6_3/mmc", "cell": {"a": 3.076, "c": 22.706}, "sites": [["Ti", "4e", 0, 0, 0.1599], ["Ti", "4f", "1/3", "2/3", 0.053], ["Cu", "2c", "1/3", "2/3", 0.25], ["C", "2a", 0, 0, 0], ["C", "4f", "1/3", "2/3", 0.6119]]}}, "values": {"formation_energy_eV_per_atom": -0.749, "energy_above_hull_meV_per_atom": 83, "cohesive_energy_eV_per_atom": 6.43, "band_gap_eV": 0.0, "states_at_fermi_level_per_eV_per_atom": 0.47, "unenhanced_sommerfeld_coefficient_mJ_per_K2_per_mol_of_atoms": 1.12, "density_g_per_cm3": 5.24, "volume_Å3_per_atom": 11.54, "magnetic_order": "ferromagnetic", "kind_of_order_is_decided_in_this_method": false, "net_moment_μB_per_formula_unit": 0.48, "dimensions_of_bonding": 3, "is_polar": false, "nearest_neighbours_Å": {"Ti–C": 2.08, "Ti–Cu": 2.69}, "neighbours": {"Ti1": "3 C at 2.08 Å, 3 Cu at 2.69 Å and 9 Ti (3 at 3.00 and 6 at 3.07 Å)", "Ti2": "6 C (3 at 2.14 and 3 at 2.22 Å) and 12 Ti (3 at 2.99, 3 at 3.00 and 6 at 3.07 Å) [TiC₆ octahedron]", "Cu": "6 Ti at 2.69 Å and 6 Cu at 3.07 Å [anticuboctahedron]", "C1": "6 Ti at 2.14 Å", "C2": "6 Ti (3 at 2.08 and 3 at 2.22 Å)"}, "lowest_mixture_of_other_formulas": [{"formula": "Ti6C5", "space_group": "C2/m", "share_of_atoms": 0.825, "formation_energy_eV_per_atom": -0.984, "structure_is_from": "Alexandria"}, {"formula": "TiCu2", "space_group": "Cmcm", "share_of_atoms": 0.113, "formation_energy_eV_per_atom": -0.129, "structure_is_from": "the Materials Project"}, {"formula": "TiCu4", "space_group": "Pnma", "share_of_atoms": 0.062, "formation_energy_eV_per_atom": -0.091, "structure_is_from": "the Materials Project"}], "energy_above_that_mixture_meV_per_atom": 83}, "notes_on_the_results": {"notes": ["Through its 3 C, Ti1 shares edges with 3 Ti, and corners with 9 Ti (Ti–C–Ti 95 to 174°). Through its 6 C, Ti2 shares edges with 12 Ti, and corners with 6 Ti (Ti–C–Ti 174 to 180°). That count leaves out Cu.", "The magnetic order is undecided, since the lowest states are too close to rank with confidence. DFT often gives a metal weak moments that the real one lacks, so this one's may not be real."]}, "run_times": {"relaxation_and_ground_state": ["The learned potential PET-MAD, first guess at the structure, which DFT may not use (16 atoms): 11 s on 4 vCPUs (Intel Xeon).", "r²SCAN single point, 8 runs (16 atoms): from 17 s (64 k-points, spin-polarised) to 2.3 min (288 k-points, spin-polarised, light settings) on 4 vCPUs (Intel Xeon), summing to 6.9 min.", "r²SCAN single point, 4 runs (spin-polarised): from 10 s (16 atoms, 288 k-points, light settings) to 60 s (32 atoms, 144 k-points, light settings) on 16 vCPUs (AMD EPYC), summing to 2.2 min.", "r²SCAN relaxation (16 atoms, 288 k-points, 5 steps): 7 s on 16 vCPUs (AMD EPYC).", "r²SCAN single point with band energies (16 atoms, 768 k-points, bands at 116 k-points, spin-polarised): 43 s on 16 vCPUs (Intel Xeon).", "Together these used 77 vCPU-minutes."]}}